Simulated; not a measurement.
{"formula": "Ba2GeTe2Se2", "space_group": "P2_1/m", "property": "infrared spectrum", "method": {"name": "r²SCAN+rVV10, from the harmonic vibrations at Γ and the Born charges, with the response to a field in r²SCAN", "program": "dft", "known_error": "In our tests of r²SCAN on 200 measured infrared and Raman lines of 41 crystals, half of the frequencies were within 1.6% and nine in ten within 7%, soft ones worst, but no intensity was compared with a measurement."}, "notes": ["By symmetry, the optical modes are 13Ag + 8Bg, seen in Raman spectra alone; and 7Au + 11Bu, seen in infrared spectra alone.", "Only a few kinds of bond are examined in naming a mode's motion, so it may also stretch others.", "The lines are at their harmonic, transverse frequencies. Stability away from Γ wasn't calculated. Intensities are areas, averaged over directions and for a mole of the formula as it's written. A relative one has the largest as 100, and is null where symmetry forbids the line. Brackets give the direction of the field that is absorbed. Only the main shares of the kinetic energy are given.", "The values leave out spin–orbit coupling.", "The remaining notes are on the crystal's structure and ground state.", "Without spin–orbit coupling, a narrow gap in r²SCAN+rVV10 of a compound of Sb, Te, Hg or Tl can be too wide as well as too narrow.", "With spin–orbit coupling a gap in r²SCAN+rVV10 is usually too narrow, so it needn't be nearer the real one than the gap without."], "structure": {"cell": {"a": 7.429, "b": 7.211, "c": 9.296, "beta": 108.36}, "sites": [["Ba", "2e", 0.219, 0.25, 0.0546], ["Ba", "2e", 0.2292, 0.25, 0.5568], ["Ge", "2e", 0.7856, 0.25, 0.1989], ["Te", "2e", 0.6062, 0.25, 0.3955], ["Te", "2e", 0.6144, 0.25, 0.9112], ["Se", "4f", 0.0039, 0.0041, 0.7458]], "relaxed_in": "r²SCAN+rVV10", "starting_structure": "a calculated one from the Materials Project"}, "values": {"infrared_active_lines": 18, "strongest_line_cm-1": 239, "its_intensity_km_per_mol": 212, "total_intensity_km_per_mol": 1011, "highest_polar_longitudinal_frequency_cm-1": 281, "lines": [{"frequency_cm-1": 35, "symmetry": "Ag", "relative_intensity": null, "raman_active": true, "kinetic_energy": "Ba 40%, Te 37%, Se 17%"}, {"frequency_cm-1": 42, "symmetry": "Au (∥ b)", "relative_intensity": 6, "raman_active": false, "kinetic_energy": "Te 71%, Ba 24%", "motion": "turns GeTe₂Se₂ groups"}, {"frequency_cm-1": 46, "symmetry": "Bg", "relative_intensity": null, "raman_active": true, "kinetic_energy": "Te 80%, Ba 16%"}, {"frequency_cm-1": 50, "symmetry": "Au (∥ b)", "relative_intensity": 20, "raman_active": false, "kinetic_energy": "Te 55%, Ba 27%, Se 17%"}, {"frequency_cm-1": 55, "symmetry": "Bg", "relative_intensity": null, "raman_active": true, "kinetic_energy": "Te 50%, Ba 27%"}, {"frequency_cm-1": 57, "symmetry": "Bg", "relative_intensity": null, "raman_active": true, "kinetic_energy": "Ba 49%, Te 30%, Se 20%"}, {"frequency_cm-1": 58, "symmetry": "Ag", "relative_intensity": null, "raman_active": true, "kinetic_energy": "Te 30%, Ba 30%, Se 24%", "motion": "shifts GeTe₂Se₂ groups"}, {"frequency_cm-1": 60, "symmetry": "Bu (⊥ b)", "relative_intensity": 5, "raman_active": false, "kinetic_energy": "Ba 63%, Te 31%"}, {"frequency_cm-1": 62, "symmetry": "Ag", "relative_intensity": null, "raman_active": true, "kinetic_energy": "Te 64%, Ba 26%"}, {"frequency_cm-1": 64, "symmetry": "Bu (⊥ b)", "relative_intensity": 6, "raman_active": false, "kinetic_energy": "Te 70%, Ba 25%", "motion": "turns GeTe₂Se₂ groups"}, {"frequency_cm-1": 67, "symmetry": "Au (∥ b)", "relative_intensity": 0, "raman_active": false, "kinetic_energy": "Ba 80%, Te 18%"}, {"frequency_cm-1": 73, "symmetry": "Ag", "relative_intensity": null, "raman_active": true, "kinetic_energy": "Ba 79%"}, {"frequency_cm-1": 75, "symmetry": "Ag", "relative_intensity": null, "raman_active": true, "kinetic_energy": "Te 77%", "motion": "bends GeTe₂Se₂ groups"}, {"frequency_cm-1": 75, "symmetry": "Bg", "relative_intensity": null, "raman_active": true, "kinetic_energy": "Te 33%, Se 30%, Ba 20%"}, {"frequency_cm-1": 82, "symmetry": "Bg", "relative_intensity": null, "raman_active": true, "kinetic_energy": "Ba 70%, Se 22%"}, {"frequency_cm-1": 82, "symmetry": "Bu (⊥ b)", "relative_intensity": 49, "raman_active": false, "kinetic_energy": "Ba 57%, Te 36%"}, {"frequency_cm-1": 83, "symmetry": "Ag", "relative_intensity": null, "raman_active": true, "kinetic_energy": "Ba 68%, Te 22%"}, {"frequency_cm-1": 85, "symmetry": "Au (∥ b)", "relative_intensity": 4, "raman_active": false, "kinetic_energy": "Se 43%, Ge 30%, Te 17%", "motion": "bends GeTe₂Se₂ groups"}, {"frequency_cm-1": 88, "symmetry": "Bu (⊥ b)", "relative_intensity": 40, "raman_active": false, "kinetic_energy": "Ba 47%, Te 40%"}, {"frequency_cm-1": 88, "symmetry": "Ag", "relative_intensity": null, "raman_active": true, "kinetic_energy": "Ba 63%, Te 30%"}, {"frequency_cm-1": 91, "symmetry": "Bu (⊥ b)", "relative_intensity": 3, "raman_active": false, "kinetic_energy": "Te 47%, Ba 19%, Se 18%", "motion": "bends GeTe₂Se₂ groups"}, {"frequency_cm-1": 96, "symmetry": "Ag", "relative_intensity": null, "raman_active": true, "kinetic_energy": "Ba 61%, Te 25%"}, {"frequency_cm-1": 105, "symmetry": "Bg", "relative_intensity": null, "raman_active": true, "kinetic_energy": "Se 93%"}, {"frequency_cm-1": 107, "symmetry": "Bu (⊥ b)", "relative_intensity": 20, "raman_active": false, "kinetic_energy": "Ba 86%"}, {"frequency_cm-1": 108, "symmetry": "Au (∥ b)", "relative_intensity": 2, "raman_active": false, "kinetic_energy": "Se 97%", "motion": "bends GeTe₂Se₂ groups"}, {"frequency_cm-1": 112, "symmetry": "Au (∥ b)", "relative_intensity": 47, "raman_active": false, "kinetic_energy": "Se 75%, Ba 21%"}, {"frequency_cm-1": 121, "symmetry": "Bg", "relative_intensity": null, "raman_active": true, "kinetic_energy": "Se 79%, Ba 18%", "motion": "bends GeTe₂Se₂ groups"}, {"frequency_cm-1": 134, "symmetry": "Bu (⊥ b)", "relative_intensity": 37, "raman_active": false, "kinetic_energy": "Se 66%, Ba 20%", "motion": "bends GeTe₂Se₂ groups"}, {"frequency_cm-1": 138, "symmetry": "Ag", "relative_intensity": null, "raman_active": true, "kinetic_energy": "Se 78%", "motion": "bends GeTe₂Se₂ groups"}, {"frequency_cm-1": 143, "symmetry": "Ag", "relative_intensity": null, "raman_active": true, "kinetic_energy": "Se 53%, Te 33%", "motion": "bends GeTe₂Se₂ groups"}, {"frequency_cm-1": 147, "symmetry": "Bu (⊥ b)", "relative_intensity": 9, "raman_active": false, "kinetic_energy": "Se 61%, Te 34%", "motion": "bends GeTe₂Se₂ groups"}, {"frequency_cm-1": 174, "symmetry": "Bu (⊥ b)", "relative_intensity": 24, "raman_active": false, "kinetic_energy": "Se 51%, Te 31%", "motion": "stretches Ge–Te symmetrically"}, {"frequency_cm-1": 175, "symmetry": "Ag", "relative_intensity": null, "raman_active": true, "kinetic_energy": "Se 51%, Te 31%", "motion": "stretches Ge–Te symmetrically"}, {"frequency_cm-1": 235, "symmetry": "Ag", "relative_intensity": null, "raman_active": true, "kinetic_energy": "Ge 75%, Te 24%", "motion": "stretches Ge–Te antisymmetrically"}, {"frequency_cm-1": 239, "symmetry": "Bu (⊥ b)", "relative_intensity": 100, "raman_active": false, "kinetic_energy": "Ge 77%, Te 21%", "motion": "stretches Ge–Te antisymmetrically"}, {"frequency_cm-1": 270, "symmetry": "Ag", "relative_intensity": null, "raman_active": true, "kinetic_energy": "Ge 57%, Se 41%", "motion": "stretches Ge–Se symmetrically"}, {"frequency_cm-1": 272, "symmetry": "Bu (⊥ b)", "relative_intensity": 40, "raman_active": false, "kinetic_energy": "Ge 56%, Se 41%", "motion": "stretches Ge–Se symmetrically"}, {"frequency_cm-1": 272, "symmetry": "Au (∥ b)", "relative_intensity": 61, "raman_active": false, "kinetic_energy": "Ge 59%, Se 41%", "motion": "stretches Ge–Se antisymmetrically"}, {"frequency_cm-1": 272, "symmetry": "Bg", "relative_intensity": null, "raman_active": true, "kinetic_energy": "Ge 58%, Se 41%", "motion": "stretches Ge–Se antisymmetrically"}]}, "ground_state": {"method": "r²SCAN+rVV10", "program": "dft", "energy_above_hull_meV_per_atom": 0, "magnetic_order": "none"}, "notes_on_the_results": {"notes": ["The Born charges, as means over directions and each element's atoms, are 2.73 for Ba, 2.30 for Ge, −2.00 for Te and −1.87 for Se. A line's dipole needn't follow from the mean Born charges, since their principal values run from 2.11 to 3.42 for Ba, from 1.95 to 2.87 for Ge and from −3.08 to −1.47 for Te."]}, "run_times": {"this_property": ["r²SCAN+rVV10 finite-difference Γ-point phonons with their ground state (14 atoms, 60 k-points): 5.0 min on 16 vCPUs (AMD EPYC).", "r²SCAN DFPT permittivity and Born charges with their ground state (14 atoms, 60 k-points, further k-points of its own for the field's response): 3.7 min on 16 vCPUs (AMD EPYC).", "Together these used 2.3 vCPU-hours."]}}